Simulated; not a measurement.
{"series": "Exchange of hydroxide, oxide or water for NH₃, to give Zr(IV) with 1 × ammonia, at a net charge of q", "what_changes": "the net charge q, by protons", "about": "These values are gathered from the members' own records, and the series may have further members that aren't given here. A pair of members is compared in the methods that have both. The methods disagree on it if two put it in opposite orders, each by more than any stated margin, and it's otherwise too close to tell if one is within that margin. Signs are counted likewise. A percentage is null where the mean size is within the margin. Agreement between methods doesn't show that they're right.", "quantities": [{"quantity": "log₁₀ K of exchange, with 12 outer waters", "methods_and_checks": ["Single points in def2-TZVPD and SMD water, with any CCSD(T) in a local approximation (DLPNO) and near its basis limit, on B3LYP-D4's structures and vibrations of the lowest forms that a learned potential proposed, at 25 °C. Any CCSD(T) has ωB97M-V's outer waters. All methods share their arrangements, which scatter by about 6 kJ/mol a solute, so small differences between members may be chance. We found too few measured constants of this sort to check it. As a rough guide, this is the check of our binding constants. Against 553 binding constants that were measured, or follow from measured constants, ωB97M-V's values with 12 outer waters were 2.5 powers of ten off on average (50% of their mean size), with a mean error of +1.8."], "members": [{"member": "q = +2", "note": "[Zr(OH)₂(H₂O)₆]²⁺ + NH₃ ⇌ [Zr(NH₃)(OH)₂(H₂O)₅]²⁺ + H₂O.", "ωB97M-V": -0.5, "PBE0-D3(BJ)": 0.7, "r²SCAN-D4": -0.4, "CCSD(T)": -0.3}, {"member": "q = 0", "note": "[Zr(OH)₄(H₂O)₂] + NH₃ ⇌ [Zr(NH₃)(OH)₄(H₂O)] + H₂O.", "ωB97M-V": 2.1, "PBE0-D3(BJ)": 1.8, "r²SCAN-D4": 0.9, "CCSD(T)": 2.2}], "agreement": {"margin": 0.5, "all methods": {"on_each_member's_sign": {"agree": 1, "disagree": 0, "too_close_to_tell": 1}, "on_each_pair's_order": {"agree": 1, "disagree": 0}}, "PBE0-D3(BJ) against ωB97M-V": {"on_each_member's_sign": {"agree": 1, "disagree": 0, "too_close_to_tell": 1}, "on_each_pair's_order": {"agree": 1, "disagree": 0}, "mean_difference": 0.45, "mean_absolute_difference_as_percent_of_the_mean_size": 57.7, "mean_absolute_difference_in_changes_between_members_as_percent_of_their_mean_size": 57.7}, "r²SCAN-D4 against ωB97M-V": {"on_each_member's_sign": {"agree": 1, "disagree": 0, "too_close_to_tell": 1}, "on_each_pair's_order": {"agree": 1, "disagree": 0}, "mean_difference": -0.55, "mean_absolute_difference_as_percent_of_the_mean_size": 50.0, "mean_absolute_difference_in_changes_between_members_as_percent_of_their_mean_size": 50.0}, "CCSD(T) against ωB97M-V": {"on_each_member's_sign": {"agree": 1, "disagree": 0, "too_close_to_tell": 1}, "on_each_pair's_order": {"agree": 1, "disagree": 0}, "mean_difference": 0.15, "mean_absolute_difference_as_percent_of_the_mean_size": 11.5, "mean_absolute_difference_in_changes_between_members_as_percent_of_their_mean_size": 3.8}}}, {"quantity": "log₁₀ K of exchange, with no outer waters", "methods_and_checks": ["Single points in def2-TZVPD and SMD water, with any CCSD(T) in a local approximation (DLPNO) and near its basis limit, on B3LYP-D4's structures and vibrations of the lowest forms that a learned potential proposed, at 25 °C. Each species' form was chosen by ωB97M-V, allowing for outer waters, and so needn't be its lowest without them, or in another method. We found too few measured constants of this sort to check it. As a rough guide, this is the check of our binding constants. Against 553 binding constants that were measured, or follow from measured constants, ωB97M-V's values with no outer waters were 9.3 powers of ten off on average (185% of their mean size), with a mean error of +9.3."], "members": [{"member": "q = +2", "note": "[Zr(OH)₂(H₂O)₆]²⁺ + NH₃ ⇌ [Zr(NH₃)(OH)₂(H₂O)₅]²⁺ + H₂O.", "ωB97M-V": 2.8, "PBE0-D3(BJ)": 3.5, "r²SCAN-D4": 2.8, "LC-ωPBE-D3(BJ)": 3.7, "CCSD(T)": 2.9}, {"member": "q = 0", "note": "[Zr(OH)₄(H₂O)₂] + NH₃ ⇌ [Zr(NH₃)(OH)₄(H₂O)] + H₂O.", "ωB97M-V": 2.4, "PBE0-D3(BJ)": 3.0, "r²SCAN-D4": 2.4, "LC-ωPBE-D3(BJ)": 3.2, "CCSD(T)": 2.5}], "agreement": {"margin": 0.5, "all methods": {"on_each_member's_sign": {"agree": 2, "disagree": 0}, "on_each_pair's_order": {"agree": 0, "disagree": 0, "too_close_to_tell": 1}}, "PBE0-D3(BJ) against ωB97M-V": {"on_each_member's_sign": {"agree": 2, "disagree": 0}, "on_each_pair's_order": {"agree": 0, "disagree": 0, "too_close_to_tell": 1}, "mean_difference": 0.65, "mean_absolute_difference_as_percent_of_the_mean_size": 25.0, "mean_absolute_difference_in_changes_between_members_as_percent_of_their_mean_size": null}, "r²SCAN-D4 against ωB97M-V": {"on_each_member's_sign": {"agree": 2, "disagree": 0}, "on_each_pair's_order": {"agree": 0, "disagree": 0, "too_close_to_tell": 1}, "mean_difference": 0.0, "mean_absolute_difference_as_percent_of_the_mean_size": 0.0, "mean_absolute_difference_in_changes_between_members_as_percent_of_their_mean_size": null}, "LC-ωPBE-D3(BJ) against ωB97M-V": {"on_each_member's_sign": {"agree": 2, "disagree": 0}, "on_each_pair's_order": {"agree": 0, "disagree": 0, "too_close_to_tell": 1}, "mean_difference": 0.85, "mean_absolute_difference_as_percent_of_the_mean_size": 32.7, "mean_absolute_difference_in_changes_between_members_as_percent_of_their_mean_size": null}, "CCSD(T) against ωB97M-V": {"on_each_member's_sign": {"agree": 2, "disagree": 0}, "on_each_pair's_order": {"agree": 0, "disagree": 0, "too_close_to_tell": 1}, "mean_difference": 0.1, "mean_absolute_difference_as_percent_of_the_mean_size": 3.8, "mean_absolute_difference_in_changes_between_members_as_percent_of_their_mean_size": null}}}, {"quantity": "the product's shortest bond from the centre to that ligand, in Å", "methods_and_checks": ["B3LYP-D4 in C-PCM water, with no outer waters. Each species' form was chosen by ωB97M-V, allowing for outer waters, and so needn't be its lowest without them, or in another method."], "members": [{"member": "q = +2", "note": "In [Zr(NH₃)(OH)₂(H₂O)₅]²⁺.", "B3LYP-D4": 2.361}, {"member": "q = 0", "note": "In [Zr(NH₃)(OH)₄(H₂O)].", "B3LYP-D4": 2.433}]}]}